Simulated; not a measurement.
{"what": "Modifying a surface, as before an etch: added HCl, on bare amorphous HfO₂", "coverage": "6 HCl molecules in the cell, which is 5.0 per nm²", "series": "The coverage changes, through 1, 3, 6, 9, 12 and 18 in the cell.", "method": "Plane-wave PAW DFT in our DFT code, with a smooth cutoff centred on 570 eV, a Γ-centred 2×2 mesh, a dipole correction, and Gaussian smearing of 0.02 eV, extrapolated to zero. Slabs and gases were relaxed in r²SCAN+rVV10. RPBE, rev-vdW-DF2 and HSE06 are single points on the r²SCAN+rVV10 structures and lattice, and of those only rev-vdW-DF2 has dispersion. The cell keeps the untreated lattice, so a modified layer can be strained. Energies have no zero-point, thermal or spin–orbit terms, and none is a barrier. Each slab's energy had a search for lower electronic states, spin-polarised ones included (a lighter one in HSE06). Each gas is the lowest of a few shapes, in each functional's own lowest spin, which needn't be the measured ground state.", "starting_surface": "Hf₂₈H₆O₅₉, over 119.5 Å². The slab was cut from a glass that the learned potential PET-MAD-S 1.6 quenched from the melt, and that r²SCAN+rVV10 relaxed to zero stress. Its lower part is held, and carries three split water molecules. That potential placed the water, and annealed the slab, and r²SCAN+rVV10 then chose among several forms. This is one patch of 1.2 nm² of one glass, whose sites differ from each other and from other patches'.", "search": "Basin hopping with short anneals, on the learned potentials PET-MAD-XS and PET-MAD-S (1.6), which have no spin, tried 9,818 structures, with the added atoms on the surface, in its bonds and beneath it. From the lowest, 200 more were tried on another learned potential. The lowest structures at a neighbouring coverage (after a further search) and with other added elements were also tried here, first on a learned potential. The surface's own atoms could move, but none was added or lost. A structure didn't count if a molecule had come off (but for a hydride that hydrogen bonds hold), if two like added atoms had bonded, if one lay among the held atoms, or if it stood over 6 Å above the starting top. DFT calculated 20 of them and relaxed 11, with PET-MAD-S choosing the optimiser's steps. The lowest in this cell needn't be the real surface's form, nor one that it can reach.", "known_errors": "This surface's values haven't been checked against measurements. On elemental metals, r²SCAN+rVV10 overbound 14 measured adatoms by a mean 12% of their bonds (0.41 eV), and RPBE erred by 5%. Against nine measured enthalpies of reactions among main-group gases, the bare electronic energies were off by a mean 2% (0.16 eV) in r²SCAN+rVV10, 8% in RPBE, 5% in rev-vdW-DF2 and 2% in HSE06. Against four of tungsten's fluorides, which also lack spin–orbit coupling, r²SCAN+rVV10 overbound by a mean 7% (0.9 eV). Removal energies haven't been checked against measurements, and aren't etch rates. They can jump by several eV between coverages, with how well the hole heals. Of about 1,600 whose remaining atoms another calculation also reached, a fifth were over 10% lower with the rest in its lowest known form. RPBE's removal energies can be far below the others'. In one test each on Si, TiN and HfO₂, relaxing the slabs in RPBE at its own volume raised them by 1, 5 and 19% (up to 0.65 eV), which closed under a fifth of that difference. A second search, twice as hard and from another seed, ended over 0.05 eV a cell above or below the first in 3 of 78 plain overlayers, and in 33 of 76 rebuilt layers. Those 33 differed by a median 3% of the mean reaction energy (0.04 eV), and four by over 10%. On the same structures and one k-point, VASP differed from our DFT code by a mean 0.7% in both 173 reaction energies (0.01 eV) and 100 removal energies (0.03 eV). Lower structures can still have been missed. A rebuilt layer's shift of levels depends on the structure that its search ended in, which all the methods share. In 76 such layers a second search moved it by a mean 22% (0.24 eV) in r²SCAN+rVV10, and by up to 2 eV, with a change of sign. It moved 78 plain overlayers' shifts by a mean 4%, and seven of those by 0.05 to 0.5 eV.", "lowest_structure_in_r²SCAN+rVV10": "Back bonds broken in the cell: 5. Added atoms that lie beneath a neighbour, other than H on N, O or a halogen: 0. Atoms other than H, N, O, S and halogens that lie over 1.2 Å from the starting places that they best match: 1 Hf (up to 5.1 Å). Still whole: 0 of the 6 HCl. New bonds among the surface's own atoms: 4 Hf–O. Formed, and still on the surface: 1 H₂O (1 bonded to an atom of the surface).", "reaction_energies_eV (negative is downhill)": [{"reaction": "HCl(g) → HCl(surface, split or whole)", "mean_from_the_starting_surface": {"r²SCAN+rVV10": -1.73, "RPBE": -0.94, "rev-vdW-DF2": -1.51, "HSE06": -1.41}, "methods_on_its_sign": "they agree", "mean_from_3_to_6_in_the_cell": {"r²SCAN+rVV10": -1.37, "RPBE": -0.73, "rev-vdW-DF2": -1.2, "HSE06": -1.06}}], "taking_off_an_atom": {"about": "The energy to take one atom of the surface into the gas, alone or with ligands from within 5 Å. PET-MAD-S ranked up to 12 unlike atoms that have enough within that reach, mostly with only their own and the nearest others, and DFT relaxed what the easiest of those left behind. That had no further search, so each value is an upper bound on its reaction's energy in this cell. A lone atom was taken from a modified site. Bonds and moves are net changes, since a like atom can drop into the hole. Only these products were tried.", "from_this_surface": [{"leaves_as": "HfCl₄(g)", "its_unpaired_electrons_in_r²SCAN+rVV10": 0, "energy_eV": {"r²SCAN+rVV10": 4.88, "RPBE": 1.55, "rev-vdW-DF2": 4.11, "HSE06": 3.24}, "methods_on_the_sign": "they agree", "bonds_cut": {"Hf–O": 3, "Hf–Cl": 3}, "net_bonds_gained_by_the_rest": {"Hf–O": -2}, "its_ligands": "It had 3 of its 4 ligands, and took 1 from other atoms.", "atoms_tried": 2, "largest_move_of_the_rest_Å": 3.29}, {"leaves_as": "H₂O(g)", "its_unpaired_electrons_in_r²SCAN+rVV10": 0, "energy_eV": {"r²SCAN+rVV10": 1.7, "RPBE": 0.93, "rev-vdW-DF2": 1.51, "HSE06": 1.38}, "methods_on_the_sign": "they agree", "bonds_cut": {"Hf–O": 1}, "its_ligands": "It had 2 of its 2 ligands already.", "atoms_tried": 12, "largest_move_of_the_rest_Å": 0.25}]}, "the_modified_layer": {"about": "All in r²SCAN+rVV10, as means over each group. For the surface's own atoms, two numbers are the values before and after the modification. Bonds are judged by distance. A back bond joins two of the starting surface's atoms, other than H and terminal groups, and counts as broken once it's 25% longer or another atom has gone into it. ICOHP (more negative for a stronger covalent bond, and not a bond energy) and the bond order ICOBI come from our DFT code's own, still provisional projection, and compare only between bonds of the same elements. Bader's charges are left out where their basins are in doubt. Löwdin's depend on the projection, and show only trends.", "added_atoms": [{"atoms": "3 Cl, bonded to 2 Hf", "height_over_those_Å": 1.57, "Bader_charge_e": -0.69, "Löwdin_charge_e": -0.32, "Cl–Hf": {"length_Å": 2.633, "range_Å": [2.5, 2.76], "ICOHP_eV": -3.18, "ICOBI": 0.48}}, {"atoms": "3 Cl, bonded to 1 Hf", "height_over_those_Å": 1.95, "Bader_charge_e": -0.69, "Löwdin_charge_e": -0.39, "Cl–Hf": {"length_Å": 2.469, "range_Å": [2.37, 2.53], "ICOHP_eV": -4.62, "ICOBI": 0.74}}, {"atoms": "6 H, bonded to 1 O", "height_over_those_Å": 0.3, "Bader_charge_e": 0.62, "Löwdin_charge_e": 0.4, "H–O": {"length_Å": 0.975, "ICOHP_eV": -9.11, "ICOBI": 0.75}}], "lowest_and_highest_added_atom_over_the_starting_top_Å": [-2.22, 2.32], "mean_distance_to_the_nearest_like_added_atom_Å": {"H": 2.23, "Cl": 3.65}, "the_surface's_atoms": [{"atoms": "4 Hf, bonded to 1 Cl of the added atoms", "rise_Å": -0.04, "Bader_charge_e": [2.66, 2.69], "change_of_Löwdin_charge_e": -0.06, "back_bonds_an_atom": {"before": 5.2, "kept": 5.2, "new": {"O": 0.5}}, "kept_back_bonds": {"to": "O", "length_Å": [2.081, 2.153], "ICOHP_eV": [-5.31, -4.49], "ICOBI": [0.681, 0.552]}}, {"atoms": "1 Hf, bonded to 2 Cl of the added atoms", "rise_Å": 0.16, "Bader_charge_e": [2.65, 2.69], "change_of_Löwdin_charge_e": -0.07, "back_bonds_an_atom": {"before": 5.0, "kept": 5.0}, "kept_back_bonds": {"to": "O", "length_Å": [2.046, 2.152], "ICOHP_eV": [-5.66, -4.37], "ICOBI": [0.724, 0.552]}}, {"atoms": "1 Hf, bonded to 3 Cl of the added atoms", "rise_Å": 1.39, "Bader_charge_e": [2.67, 2.62], "change_of_Löwdin_charge_e": -0.1, "back_bonds_an_atom": {"before": 6.0, "kept": 1.0, "broken": 5.0, "new": {"O": 2.0}}, "kept_back_bonds": {"to": "O", "length_Å": [2.026, 2.069], "ICOHP_eV": [-6.24, -5.05], "ICOBI": [0.77, 0.621]}}, {"atoms": "4 O, bonded to 1 H of the added atoms", "rise_Å": -0.29, "Bader_charge_e": [-1.31, -1.32], "change_of_Löwdin_charge_e": 0.0, "back_bonds_an_atom": {"before": 2.5, "kept": 2.2, "broken": 0.2, "new": {"Hf": 0.2}}, "kept_back_bonds": {"to": "Hf", "length_Å": [2.116, 2.294], "ICOHP_eV": [-5.46, -3.33], "ICOBI": [0.726, 0.402]}}, {"atoms": "1 O, bonded to 2 H of the added atoms", "rise_Å": 0.75, "Bader_charge_e": [-1.3, -1.25], "change_of_Löwdin_charge_e": 0.08, "back_bonds_an_atom": {"before": 2.0, "kept": 1.0, "broken": 1.0}, "kept_back_bonds": {"to": "Hf", "length_Å": [2.006, 2.212], "ICOHP_eV": [-6.3, -3.81], "ICOBI": [0.829, 0.423]}}], "broken_back_bonds_in_the_cell": 5}, "levels_eV": {"about": "The edges are the highest filled and lowest empty levels on the mesh, from the vacuum over the top face. The whole slab's are often states of its untreated back, so the upper half's take only levels with a third or more of their weight above about the starting slab's middle, and can jump by 1 eV or more as a level crosses that share. They are a thin slab's, which may be surface states, and aren't the bulk's ionisation energy or electron affinity.", "edges": {"r²SCAN+rVV10": {"before": {"whole_slab": [-7.07, -2.8], "upper_half": [-7.07, -2.8]}, "after": {"whole_slab": [-7.35, -3.12], "upper_half": [-7.35, -3.12]}}, "HSE06": {"before": {"whole_slab": [-7.76, -2.43], "upper_half": [-7.76, -2.43]}, "after": {"whole_slab": [-8.04, -2.71], "upper_half": [-8.04, -2.71]}}}, "rise_of_the_vacuum_level_over_the_held_atoms'_potential": {"r²SCAN+rVV10": 0.32, "RPBE": 0.38, "rev-vdW-DF2": 0.28, "HSE06": 0.31}}, "other_structures": {"others_that_r²SCAN+rVV10_relaxed_to_within_0.01_to_0.2_eV_a_cell": 3, "some_with_other_sites_or_bonds (which needn't be the next lowest)": [{"r²SCAN+rVV10_energy_above_this_one_eV_a_cell": 0.74, "added_atoms": "6 H bonded to 1 O; 5 Cl bonded to 1 Hf; 1 Cl bonded to 2 Hf. Broken bonds of the surface's own: 0. New ones: 1."}]}, "structure": {"about": "Relaxed in r²SCAN+rVV10, in Cartesian Å, and without its 44 deepest atoms.", "cell": [[11.045, 0.0, 0.0], [-0.301, 10.819, 0.0], [0.0, 0.0, 31.0]], "added": ["Cl 4.72 9.61 15.46", "H 5.67 2.98 14.17", "H 6.73 1.84 13.90", "Cl 7.28 8.00 13.76", "Cl 3.01 7.29 13.61", "Cl 8.63 1.42 13.45", "H 2.71 10.38 13.45", "Cl 2.89 2.72 13.44", "H 0.79 8.81 12.91", "Cl 6.04 5.04 12.78", "H 4.20 5.23 11.57", "H 4.74 7.66 10.92"], "others": ["O 5.75 2.05 13.89", "Hf 5.09 9.06 13.19", "O 3.27 10.31 12.67", "O 5.89 10.63 12.44", "O 0.85 8.62 11.97", "Hf 4.81 1.55 11.96", "O 0.88 5.01 11.84", "O 9.42 6.82 11.61", "O 5.43 7.77 11.60", "Hf 1.94 6.75 11.40", "Hf 7.35 6.63 11.36", "Hf 7.91 0.27 11.31", "O 9.61 10.49 11.30", "Hf 1.93 3.27 11.12", "O 3.34 5.31 11.11", "O 1.60 1.16 11.06", "O 6.48 1.99 11.05", "O 7.93 8.71 10.84", "O 8.29 4.74 10.78", "O 3.86 2.80 10.68", "Hf 10.01 8.57 10.68", "Hf 10.26 5.13 10.64", "Hf 2.27 10.17 10.61", "O 4.40 0.22 10.49", "O -0.03 3.13 10.29", "O 2.97 8.12 10.28", "O 8.83 1.75 10.20", "O 0.41 6.90 10.00", "Hf 10.74 1.05 9.98", "O 0.44 9.85 9.73", "Hf 7.43 3.21 9.62", "O 5.79 4.39 9.57", "O 6.70 10.48 9.57", "O 6.82 6.85 9.44", "O 2.05 4.05 9.19", "Hf 4.05 3.95 8.83", "Hf 7.34 8.72 8.77", "O 9.39 8.10 8.75", "O 10.32 5.06 8.66", "Hf 5.27 0.35 8.64", "O 2.77 10.18 8.56", "O 1.01 1.50 8.37", "O 4.17 6.16 8.36", "O 10.00 0.17 8.23", "O 6.85 1.81 8.20", "Hf 3.39 7.98 8.18", "O 5.19 9.05 8.17", "O 4.28 2.08 8.06", "O 7.73 4.50 7.96"]}, "run_times": ["r²SCAN+rVV10 relaxation of the starting surface in our DFT code, with other functionals' single points (93 atoms): 1,091 s on 16 vCPUs (AMD EPYC).", "r²SCAN+rVV10 relaxations of a gas in our DFT code, with other functionals' single points, 3 runs (2 to 5 atoms): 191 to 800 s each on 8 vCPUs (AMD EPYC).", "relaxations with the treatment undone, on the learned potential PET-MAD-S (1.6): 44 s on 16 vCPUs (AMD EPYC).", "HSE06 single points in our DFT code, from r²SCAN+rVV10's states (93 atoms): 49 s on one H200.", "basin hopping on the learned potentials PET-MAD-XS and PET-MAD-S (1.6), 4 runs (105 atoms): 1,527 to 4,244 s each on 16 vCPUs (AMD EPYC, Intel Xeon).", "random changes to structures, with no calculation: 7 s on 4 vCPUs (Intel Xeon).", "relaxations with a learned potential, and not DFT, 5 runs (105 atoms): 1 to 31 s each on one shared H100.", "r²SCAN+rVV10 relaxations of a coverage's candidates in our DFT code, with other functionals' single points (105 atoms): 4,565 s on 16 vCPUs (Intel Xeon).", "r²SCAN+rVV10 relaxations of the surfaces that products leave behind, in our DFT code, with other functionals' single points (102 atoms): 2,174 s on 16 vCPUs (AMD EPYC).", "HSE06 single points in our DFT code, from r²SCAN+rVV10's states (105 atoms): 7,731 s on 32 vCPUs (Intel Xeon)."]}